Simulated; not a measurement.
{"material": "amorphous Al₈₀Y₂₀ oxide", "nominal_atomic_percent": {"Al": 32.0, "O": 60.0, "Y": 8.0}, "how_its_cells_were_made": "The learned potential PET-MAD-S 1.6 cooled 6 melts of about 100 atoms (starting temperature 3400 to 3900 K) at 75 to 85 K/ps, with its pressure corrected to DFT's, to 45% of their starting temperature, and then to 300 K in a few ps. VASP, in r²SCAN+rVV10 without spin, then relaxed each glass's atoms and volume at 0 K. Springs kept the hot anions from pairing. So fast a quench leaves more disorder than a real glass has, and the composition may really crystallise or unmix.", "cell": "Number 5 of 6. One cell's values scatter about the glass's.", "atoms_in_the_cell": {"Al": 32, "O": 60, "Y": 8}, "structure": {"method": "A learned potential's quench, last relaxed in r²SCAN+rVV10 by our DFT code.", "cubic_cell_side_angstrom": 10.404, "positions_angstrom": {"Al": [[9.9, 10.05, 5.63], [2.74, 3.09, 7.42], [8.05, 1.99, 5.93], [10.12, 3.53, 8.15], [7.08, 8.75, 7.66], [4.48, 8.21, 8.69], [2.42, 0.67, 6.11], [6.18, 6.5, 10.19], [1.1, 0.9, 8.74], [5.28, 9.33, 1.13], [6.58, 2.11, 0.41], [8.28, 0.14, 1.42], [0.85, 1.81, 3.93], [0.27, 2.97, 1.0], [2.75, 9.73, 3.3], [2.48, 8.56, 10.39], [8.2, 1.13, 8.7], [10.35, 8.77, 8.34], [5.02, 1.93, 5.05], [0.72, 0.17, 0.97], [7.29, 5.92, 2.53], [1.8, 8.29, 5.5], [1.58, 4.77, 3.41], [8.95, 4.98, 0.26], [1.34, 5.72, 0.55], [9.19, 6.28, 7.85], [4.85, 9.09, 5.65], [5.22, 3.94, 2.46], [1.95, 6.18, 8.02], [3.84, 4.31, 9.84], [8.13, 2.97, 2.92], [3.57, 5.76, 5.72]], "O": [[0.75, 0.89, 5.45], [5.3, 5.18, 9.44], [4.07, 3.8, 1.12], [10.16, 3.79, 9.87], [6.39, 2.58, 6.0], [6.67, 8.47, 5.93], [0.38, 1.59, 2.23], [5.18, 0.99, 0.66], [8.31, 0.29, 5.92], [9.55, 9.26, 4.14], [8.65, 2.59, 7.57], [8.97, 2.65, 4.59], [1.1, 2.51, 7.81], [0.52, 8.94, 6.56], [8.06, 5.74, 6.47], [4.51, 7.46, 4.88], [4.73, 9.31, 7.39], [7.81, 4.68, 3.69], [3.04, 9.61, 5.34], [9.17, 3.68, 1.65], [2.74, 4.76, 7.04], [7.91, 1.16, 2.82], [0.4, 7.0, 8.5], [2.96, 7.47, 8.91], [2.26, 5.12, 9.58], [2.19, 7.18, 1.14], [4.35, 9.28, 2.68], [9.73, 9.6, 1.32], [5.45, 0.21, 4.91], [4.66, 2.66, 3.49], [9.82, 0.27, 8.4], [3.55, 2.07, 6.13], [7.81, 7.36, 3.36], [5.18, 5.22, 6.28], [1.09, 9.47, 9.67], [1.77, 8.29, 3.71], [8.7, 8.09, 7.96], [4.14, 9.39, 10.03], [2.37, 6.95, 6.37], [2.54, 0.44, 7.86], [3.09, 5.36, 4.01], [10.09, 6.22, 0.83], [1.07, 3.46, 4.39], [6.66, 3.23, 1.75], [1.23, 1.62, 10.4], [6.95, 9.46, 1.6], [1.48, 4.25, 1.68], [10.36, 4.95, 7.19], [2.49, 1.05, 3.62], [3.76, 2.85, 8.85], [2.25, 9.91, 1.5], [8.25, 5.27, 8.99], [6.47, 2.43, 9.09], [6.94, 10.36, 8.37], [5.21, 7.47, 0.91], [7.45, 5.86, 0.84], [5.58, 5.59, 2.93], [6.15, 7.61, 8.77], [0.32, 5.95, 3.75], [8.18, 1.3, 0.1]], "Y": [[6.54, 6.4, 5.12], [4.8, 0.83, 8.66], [10.13, 7.74, 2.65], [7.36, 9.63, 4.0], [3.89, 7.05, 2.72], [3.36, 1.77, 1.72], [9.61, 4.71, 5.09], [6.57, 4.26, 7.76]]}}, "density": {"method": "The volume that VASP's r²SCAN+rVV10 gave after the learned potential's quench.", "known_error": "It was 4% from the measured density (root mean square) in 45 oxide glasses and dense films.", "g_per_cm3": 3.74}, "thermal_conductivity": {"method": "Calculated by the harmonic theory of Allen and Feldman, in r²SCAN+rVV10 without spin, by our plane-wave PAW DFT code. That relaxed the cell's atoms again at its volume, to 0.003 eV/Å, and found its force constants by perturbation theory, at 500 eV and Γ. They were interpolated to 4×4×4 wavevectors, with the long-ranged forces of the Born charges. A mode's diffusivity sums its couplings to the others by the heat flux, and we gave that sum's delta function a Gaussian's standard deviation of 1.4 meV, which is four spacings of the lower half of the modes. The modes have Bose–Einstein statistics, and the structure is frozen at every temperature. Anharmonicity, the long free paths of sound waves, any electrons' heat and a film's interfaces are left out.", "known_error": "It usually reads low, and it failed its check on films. For about 55 bulk oxide glasses at room temperature, it gave a median 0.8 of the measured value, and 0.65 to 1.1 for eight in ten. About a quarter of those were measured as diffusivities, which we multiplied by our own heat capacities. For 19 oxide and nitride films the median was 0.8 too, but that range was 0.5 to 1.6, and it predicted the changes between one laboratory's films no better than assuming none. In–Zn and In–Ga–Zn oxides read 0.45 to 0.75, and no oxide of Hf or Zr could be checked. Other temperatures are nearly unchecked, and the cold values can be much lower still, as Si₃N₄'s was at 100 K.", "at_300_k_w_per_m_k": 1.31, "along_x_y_and_z_at_300_k_w_per_m_k": [1.34, 1.32, 1.28], "by_temperature_w_per_m_k": {"100 K": 0.536, "150 K": 0.823, "200 K": 1.04, "250 K": 1.2, "300 K": 1.31, "400 K": 1.46, "500 K": 1.55, "600 K": 1.6}}, "dielectric_response": {"method": "Perturbation theory in r²SCAN+rVV10 by our DFT code, on a shifted 2×2×2 mesh, with the ions' part from the harmonic modes at Γ. One soft mode can dominate that part in a cell.", "known_error": "These weren't themselves checked against measurements. In 356 oxide cells both constants were a median 2% above those of a method in VASP, whose static constant erred by about 25% against measured oxides. That one was 1.6 to 1.8 times too high for five of nine films with much La or Zr, and only 0.4 to 0.6 of the four highest measured constants, those of Nb₂O₅, SrTa₂O₆, LaLuO₃ and a bismuth borate.", "electronic_dielectric_constant": 3.1, "static_dielectric_constant": 10.9, "mean_born_charges_e": {"Al": 2.77, "O": -1.96, "Y": 3.6}}, "run_times": ["r²SCAN+rVV10 relaxation, perturbation theory with a field and Allen–Feldman sums in our DFT code (100 atoms): 358 s on 16 vCPUs (AMD EPYC)."]}